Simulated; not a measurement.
{"formula": "CaAu2Zn3", "space_group": "P6/mmm", "property": "plasma frequency and Fermi velocity", "method": {"name": "r²SCAN", "program": "The DFT code and BoltzTraP2 26.3.1", "known_error": "In our tests on 28 metals, its plasma frequencies missed the measured ones by 13% in the median and were mostly too high, most of all in the magnets Fe and FeSn, at 1.7 and 2.6 times the measured."}, "notes": ["BoltzTraP2 interpolated the bands from 152 irreducible k-points. The sums over the Fermi surface are at 300 K, without spin–orbit coupling. The plasma frequency is Drude's, unscreened. All electrons are taken to have one mean free path λ, which isn't calculated. Correlations that make electrons heavier are left out."], "structure": {"cell": {"a": 5.402, "c": 4.348}, "sites": [["Ca", "1a", 0, 0, 0], ["Au", "2c", "1/3", "2/3", 0], ["Zn", "3g", 0.5, 0, 0.5]], "relaxed_in": "r²SCAN", "starting_structure": "a calculated one from the Alexandria database"}, "values": {"plasma_frequency_eV": 6.45, "rms_fermi_velocity_1e5_m_per_s": 8.99, "resistivity_times_mean_free_path_1e-16_ohm_m2": 12.0, "lowest_plasma_frequency_eV": 5.68, "highest_plasma_frequency_eV": 7.76, "resistivity_times_mean_free_path_along_best_axis_1e-16_ohm_m2": 8.88, "resistivity_times_mean_free_path_along_worst_axis_1e-16_ohm_m2": 14.5}, "ground_state": {"method": "r²SCAN", "program": "dft", "energy_above_hull_meV_per_atom": 5, "magnetic_order": "none"}, "notes_on_the_results": {"notes": ["The plasma frequency is 5.68 eV in the ab plane and 7.76 along c, with a root mean square of 6.45. On their own k-mesh, these sums have 0.36 states per eV and atom at the Fermi level.", "The resistivity times λ is 14.5 × 10⁻¹⁶ Ω m² in the ab plane and 8.88 along c, with a harmonic mean of 12.0."]}, "run_times": {"this_property": ["r²SCAN single point with band energies, 2 runs (6 atoms, 576 k-points): 14 s (bands at 72 k-points) and 15 s (bands at 152 k-points) on 4 vCPUs (AMD EPYC).", "r²SCAN single point with band energies (6 atoms, 576 k-points, bands at 320 k-points): 12 s on 16 vCPUs (AMD EPYC).", "BoltzTraP2, band interpolation and Boltzmann transport, 2 runs (6 atoms, 4 bands): 10 s (72 irreducible k-points) and 10 s (152 irreducible k-points) on 4 vCPUs (AMD EPYC).", "Together these used 6.5 vCPU-minutes."]}}